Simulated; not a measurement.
{"formula": "Ti3V2W(PO4)6", "space_group": "R3", "property": "effective masses", "method": {"name": "r²SCAN+U without spin–orbit coupling or phonons, as the bare bands' conductivity masses, averaged over each edge's carriers at 300 K", "program": "The DFT code and BoltzTraP2 26.3.1"}, "notes": ["A carrier's mass is the harmonic mean over directions.", "The distance to the next band is the least at one k-point, among the states within 0.1 eV of the edge.", "A density-of-states mass is that of one band with both spins which would hold as many carriers.", "Spin–orbit coupling on its heavy atoms can change the masses markedly.", "The moments are held in their order, which a real crystal may have lost at 300 K. Another order, even of nearly the same energy, can halve or double a heavy mass.", "Values are capped at 50 mₑ. A heavier mass is only rough, and the interpolation's noise can make it far too light.", "These masses can depend strongly on the U, and with the same U two codes differed by a quarter in one of our tests. Real carriers in such a crystal may hop as small polarons, which are left out.", "Coordinates of k are in the reciprocal axes of the conventional cell.", "The remaining notes are on the crystal's structure and ground state.", "The gap in r²SCAN+U may be too narrow, but a U on Mo or W can also open a gap in a crystal that is really a metal.", "The magnetic orders were compared without spin–orbit coupling, which is strong on W, and can change which is lowest.", "r²SCAN+U can choose the wrong magnetic order, or give one to a crystal that really has none."], "caution": "Some of these results are doubtful; see the notes after them.", "values": {"electron_mass_mₑ": "over 50", "electron_masses_by_direction_mₑ": {"in the ab plane": "over 50", "along c": "over 50"}, "electron_density_of_states_mass_mₑ": 17, "effective_density_of_conduction_states_at_300_K_per_cm3": 1.8e+21, "conduction_bottom_at": "zone-boundary point k = (0, 0.5, 1)", "distance_to_the_next_conduction_band_of_its_spin_eV": 0.06, "distance_to_the_conduction_bottom_of_the_other_spin_eV": 0.06, "hole_mass_mₑ": "over 50", "hole_masses_by_direction_mₑ": {"in the ab plane": "over 50", "along c": 37}, "hole_density_of_states_mass_mₑ": 11, "effective_density_of_valence_states_at_300_K_per_cm3": 8.6e+20, "valence_top_at": "zone-boundary point k = (0, 0, 1.5)", "distance_to_the_next_valence_band_of_its_spin_eV": 0.22, "distance_to_the_valence_top_of_the_other_spin_eV": 0.18}, "structure": {"cell": {"a": 8.655, "c": 20.748}, "sites": [["Ti", "3a", 0, 0, 0], ["Ti", "3a", 0, 0, 0.2114], ["Ti", "3a", 0, 0, 0.5043], ["V", "3a", 0, 0, 0.3569], ["V", "3a", 0, 0, 0.8604], ["W", "3a", 0, 0, 0.7202], ["P", "9b", 0.0074, 0.7104, 0.1074], ["P", "9b", 0.0389, 0.3685, 0.2753], ["O", "9b", 0.0086, 0.1758, 0.2774], ["O", "9b", 0.0254, 0.8278, 0.1656], ["O", "9b", 0.0218, 0.8266, 0.7876], ["O", "9b", 0.1308, 0.4543, 0.3373], ["O", "9b", 0.1313, 0.6675, 0.7121], ["O", "9b", 0.1527, 0.4742, 0.2167], ["O", "9b", 0.1654, 0.4771, 0.5995], ["O", "9b", 0.1713, 0.6835, 0.1027]], "relaxed_in": "r²SCAN+U (U = 1.4 eV on Ti, 1 eV on V and 3 eV on W)", "starting_structure": "a calculated one from the Materials Project"}, "ground_state": {"method": "r²SCAN+U", "program": "dft", "energy_above_hull_meV_per_atom": 27, "magnetic_order": "ferrimagnetic", "kind_of_order_is_decided_in_this_method": false}, "notes_on_the_results": {"notes": ["Electrons, whose edge lies at the zone-boundary point k = (0, 0.5, 1): 260 mₑ in the ab plane and 84 along c, with a harmonic mean of 150. Their density-of-states mass, that of one band with both spins which would hold as many carriers as all their valleys do, is 17.0 mₑ. At the edge's own wavevector, the next band of its spin lies 0.07 eV higher. Among the states within 0.1 eV of the edge, that vertical distance falls to about 0.06 eV. The other spin's edge lies about 0.06 eV higher.", "Holes, whose edge lies at the zone-boundary point k = (0, 0, 1.5): 130 mₑ in the ab plane and 37.3 along c, with a harmonic mean of 71. Their density-of-states mass, that of one band with both spins which would hold as many carriers as all their valleys do, is 10.6 mₑ. At the edge's own wavevector, the next band of its spin lies 0.25 eV lower. Among the states within 0.1 eV of the edge, that vertical distance falls to about 0.22 eV. The other spin's edge lies about 0.18 eV lower.", "A check of the slopes at some points suggests that the interpolation makes the electrons about 9% too heavy.", "The remaining notes are on the crystal's structure and ground state.", "The lowest calculated mixture of competing phases rests on the fitted energy of W, with which that metal's compounds are usually off by 0.1 eV for each of its atoms, and seldom by over 0.3. Alloys and other metal-rich compounds of W are left out in r²SCAN+U, and one of them might lower the mixture.", "The magnetic order is undecided, since the lowest states are too close to rank with confidence."], "on_the_method": {"known_error": "We have no test on magnets or on bands as narrow as its electrons' and holes', whose masses depend strongly on the functional and the U, and whose real carriers often hop as small polarons."}}, "run_times": {"this_property": ["r²SCAN+U single point with band energies, 5 runs (36 atoms, 108 k-points, spin-polarised): from 43 s (bands at 23 k-points) to 6.3 min (bands at 320 k-points) on 16 vCPUs (AMD EPYC), summing to 15 min.", "BoltzTraP2, band interpolation and Boltzmann transport (36 atoms, 18 bands, 26 irreducible k-points): 5 s on 4 vCPUs (AMD EPYC).", "Together these used 3.9 vCPU-hours."]}}